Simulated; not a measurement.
{"step": "SiHN(CH3)2* → N(CH3)2* + SiH*", "face": "IrSi(011)", "about": "Part of a network of reactions for the thermal atomic layer deposition of IrSi on itself. The slab was cut from the crystal at rev-vdW-DF2's lattice (a = 5.556, b = 3.295, c = 6.265 Å), and is 7.4 Å thick, with its lowest 50% of atoms held and Si outermost. In rev-vdW-DF2 it had the lowest surface energy, by only 1 to 3%, of 38 endings of 9 low-index faces that aren't polar, each in its smallest cell, at chemical potentials midway between those of the film's equilibria with its two neighbouring solids. In rev-vdW-DF2's tests of this slab with Cl, CO and an adatom, a finer k-mesh than the energies' moved an energy of adsorption by up to 0.03 eV (1.6%), and more held layers by 0.07 eV (4.1%), where the percentages are of those energies' mean size.", "method": "Plane-wave PAW DFT in our DFT code. rev-vdW-DF2 made the structures and vibrations, from starts that learned potentials proposed, and r²SCAN+rVV10, optB88-vdW and RPBE are single points on those structures. optB88-vdW is close kin to rev-vdW-DF2, so their agreement shows little, and RPBE has no dispersion, so it binds large fragments too weakly. A star marks what is adsorbed. Each fragment is alone in its cell on a clean face, where a film that grows is crowded and rough. Energies are electronic, with no zero-point energy unless they say so. The slab is Ir48Si48, with its lowest 48 atoms held, in a cell of 1.57 nm² by 25 Å, with a dipole correction. Its k-mesh is 2×2 shifted for structures and 2×2 shifted for energies, which are extrapolated from a Gaussian smearing of 0.2 eV. Each energy had a search for lower electronic states. rev-vdW-DF2's also tested for a magnet, and the other methods have spin only where it found one. Wavenumbers are with the slab held still, so by the reduced mass the stretch of a bond to one of its atoms is too low, by up to about half where that atom is much the lighter. Reactants and products are each at their lowest found, and apart, from runs that aren't among those timed here. Atoms count as bonded within 1.22 times the sum of their covalent radii plus 0.1 Å, and hollows of different stacking aren't told apart.", "search": "The learned potential PET-MAD began 18 scans and 40 guesses with the bonds half made, and refined the lowest, which it also tried at 24 other places. Another learned potential climbed from 32 copies of the lowest tops. DFT tried 1 of the lowest paths, and a lower one may exist. Moves between sites and conformers are taken to be faster than the step. One calculator jumped between all these structures, which is the likely cause of any warning on its trajectory's energy.", "known_errors": ["Against 15 barriers of small molecules on Ru, Rh, Ir and NiAl, derived from measurements (three are those of functionals that match molecular beams, one of them RPBE), the mean absolute error was 0.41 eV (46% of the mean size) in rev-vdW-DF2, 0.50 (55%) in r²SCAN+rVV10, 0.35 (39%) in optB88-vdW and 0.16 (18%) in RPBE. On average rev-vdW-DF2 put the 7 from the gas 0.56 eV (77%) too low, the 5 splittings on the surface 0.29 eV (31%) too low and the 3 recombinations 0.28 eV (22%) too high. In rev-vdW-DF2, 29 differences between them of over 0.2 eV (0.87 on average) were 58% off, and 86% had the right sign. So rev-vdW-DF2 missed our pass mark (0.2 eV and 25%, with differences under 50% off and 85% right in sign). RPBE met it. Trends between faces are barely tested. No measured case had a halogen, a precursor or a large ligand, or was on Mo or a silicide.", "A random 162 steps were searched again on PET-MAD alone, about three times as hard and from another seed. In rev-vdW-DF2 its top was over 0.1 eV lower (about 14% of a typical barrier) in 24, and that much higher in 11. Only 10 of the lower ones were converged saddles that lead to the products, and those were at most 0.5 eV lower.", "As a test of the program alone, VASP made r²SCAN+rVV10 single points on the same structures for 1099 steps of smaller fragments without spin. Its barriers differed from our DFT code's by a mean 0.004 eV (0.6% of their mean size), and by at most 0.03."], "outcome": "The top is a saddle that was converged on DFT's forces, with a negative curvature along its mode. DFT relaxations from its two sides gave the structures before and after it. Those could stop at 0.05 eV/Å, so either may be a shelf and no true minimum.", "top_above_the_reactants_eV": {"rev-vdW-DF2": 0.72, "r²SCAN+rVV10": 0.78, "optB88-vdW": 0.77, "RPBE": 0.58, "range": "0.20 eV, 28% of their mean size (0.06 eV without RPBE)"}, "reaction_energy_eV": {"rev-vdW-DF2": 0.67, "r²SCAN+rVV10": 0.72, "optB88-vdW": 0.67, "RPBE": 0.34, "range": "0.38 eV, 63% of their mean size (0.05 eV without RPBE)", "signs": "agree"}, "rates": {"about": "By transition-state theory, at kT/h over the highest in free energy of the top and the two sides, with no tunnelling, diffusion or count of equivalent paths. Where two fragments meet, a constant is per site, and is to be multiplied by both coverages. The adsorbate's atoms vibrate harmonically on a rigid slab, with imaginary modes and those under 50 cm⁻¹ raised to that, which understates the entropy of what is loosely bound.", "°C": [200, 300, 400], "forward": {"rev-vdW-DF2_zero_point_change_to_the_top_eV": -0.06, "rev-vdW-DF2_prefactor_over_the_top_at_300_°C_per_s": "2.8e+13", "log10_rate_constant_per_s": {"rev-vdW-DF2": [6.3, 7.6, 8.6], "r²SCAN+rVV10": [5.8, 7.2, 8.2], "optB88-vdW": [5.8, 7.2, 8.2], "RPBE": [7.8, 8.9, 9.6], "range": [2.0, 1.7, 1.4], "range_without_RPBE": [0.5, 0.4, 0.4]}}, "backward": {"rev-vdW-DF2_zero_point_change_to_the_top_eV": 0.01, "rev-vdW-DF2_prefactor_over_the_top_at_300_°C_per_s": "7.7e+11", "log10_rate_constant_per_s": {"rev-vdW-DF2": [11.3, 11.4, 11.4], "r²SCAN+rVV10": [11.2, 11.3, 11.4], "optB88-vdW": [10.7, 10.9, 11.0], "RPBE": [9.2, 9.7, 10.0], "range": [2.1, 1.7, 1.4], "range_without_RPBE": [0.6, 0.5, 0.4]}}}, "in_rev-vdW-DF2": {"apart": {"SiHN(CH3)2*": "N to 1 Si; Si to 2 Ir and 1 Si", "N(CH3)2*": "N to 1 Si", "SiH*": "Si to 4 Ir and 2 Si"}, "along_the_path": {"before": {"eV_against_the_top_on_the_structures_mesh": -0.35, "parting_N5–Si10_Å": 1.94, "bonded": "N to 1 Si; Si to 2 Ir and 1 Si"}, "top": {"eV_against_the_top_on_the_structures_mesh": 0.0, "parting_N5–Si10_Å": 2.64, "bonded": "N to 1 Si; Si to 3 Ir and 2 Si"}, "after": {"eV_against_the_top_on_the_structures_mesh": -0.2, "parting_N5–Si10_Å": 3.72, "bonded": "N to 1 Si; Si to 3 Ir and 2 Si"}}, "at_the_top": {"bonds_to_the_slab_Å": {"N5–Si(s)": [1.79], "Si10–Ir(s)": [2.31, 2.39, 2.88], "Si10–Si(s)": [2.75, 2.77]}, "own_bonds_Å": {"C1–N5": 1.46, "N5–C6": 1.46, "Si10–H11": 1.5}, "bader_charge_e": 0.25, "bader_charges_e": {"C1": 0.32, "N5": -1.38, "C6": 0.32, "Si10": 1.52}, "work_function_eV": {"clean": 4.95, "with_it": 4.43}, "d_band_centre_of_the_bonded_atoms_when_clean_eV": -2.12, "largest_move_of_a_slab_atom_Å": 0.26, "wavenumbers_cm-1": "142i 85 93 111 176 194 251 283 298 303 368 493 518 585 924 1027 1071 1121 1132 1220 1381 1405 1414 1431 1434 1451 2096 2893 2901 2951 2958 2993 3021", "structure_Å": "C1 0.00 0.00 2.75; H2 -0.60 0.18 3.66; H3 -0.51 -0.75 2.13; H4 0.97 -0.43 3.06; N5 0.18 1.25 2.02; C6 0.82 2.26 2.86; H7 0.86 3.22 2.35; H8 0.24 2.38 3.79; H9 1.85 1.96 3.13; Si10 -1.95 2.37 0.94; H11 -2.39 2.54 2.36; Si(s) 0.47 1.22 0.25; Si(s) -2.56 3.15 -1.63; Ir(s) -1.91 0.84 -0.79; Ir(s) -0.38 3.44 -0.51; Ir(s) -4.42 2.01 -0.50"}}, "run_times": ["a search for a fragment's poses with the learned potential PET-MAD (107 atoms): 718 s on 16 vCPUs (Intel Xeon).", "a search for a step's saddles with the learned potential PET-MAD (107 atoms): 1,497 s on 16 vCPUs (Intel Xeon).", "rev-vdW-DF2 search for a saddle and its ends in our DFT code, with the learned potential PET-MAD choosing the steps (107 atoms): 991 s on 16 vCPUs (Intel Xeon).", "rev-vdW-DF2 relaxation of a slab in our DFT code (96 atoms): 55 s on 16 vCPUs (AMD EPYC).", "rev-vdW-DF2 single point on a slab in our DFT code, with a search for lower electronic states, 3 runs (96 to 107 atoms): 29 to 585 s each on 16 vCPUs (AMD EPYC, Intel Xeon).", "r²SCAN+rVV10 single point on a slab in our DFT code, with a search for lower electronic states, 2 runs (96 to 107 atoms): 116 to 615 s each on 16 vCPUs (AMD EPYC, Intel Xeon).", "optB88-vdW single point on a slab in our DFT code, with a search for lower electronic states, 2 runs (96 to 107 atoms): 31 to 40 s each on 16 vCPUs (AMD EPYC).", "RPBE single point on a slab in our DFT code, with a search for lower electronic states, 2 runs (96 to 107 atoms): 21 to 29 s each on 16 vCPUs (AMD EPYC).", "searches for saddles and their ends with a learned potential, and not DFT (107 atoms): 12 s on one shared H100.", "rev-vdW-DF2 force constants of an adsorbate by finite differences in our DFT code, 2 runs (107 atoms): 678 to 3,811 s each on 16 vCPUs (AMD EPYC, Intel Xeon)."]}